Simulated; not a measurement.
{"formula": "C26H20N2O2S4", "space_group": "P-1", "property": "electric field gradients and quadrupole couplings", "method": {"name": "r²SCAN+rVV10", "program": "dft", "known_error": "In our tests on 74 crystals, 83 quadrupole couplings of various elements lay typically 10% from the measured ones, and within 25% four times in five, though small ones can be far off."}, "notes": ["The gradients are for atoms at rest. Vzz is the tensor's principal value of largest size. A coupling is the size of eQVzz/h, for the isotope's tabulated quadrupole moment Q (Stone, IAEA, INDC(NDS)-0833, 2021). A site's number counts its element's sites in the structure's order.", "Our tests had no ²H, and no ¹⁴N in a molecule. Where water or a CH₃, NH₃ or NH₄ group turns, a measured coupling is an average, and can be far smaller."], "caution": "Some of these results are doubtful; see the notes after them.", "values": {"sites": {"C1": {"Vzz_1e21_V_per_m2": -1.73, "asymmetry": 0.06}, "C2": {"Vzz_1e21_V_per_m2": 2.84, "asymmetry": 0.35}, "C3": {"Vzz_1e21_V_per_m2": 2.61, "asymmetry": 0.74}, "C4": {"Vzz_1e21_V_per_m2": 2.67, "asymmetry": 0.02}, "C5": {"Vzz_1e21_V_per_m2": 2.85, "asymmetry": 0.14}, "C6": {"Vzz_1e21_V_per_m2": 2.38, "asymmetry": 0.83}, "C7": {"Vzz_1e21_V_per_m2": 2.8, "asymmetry": 0.38}, "C8": {"Vzz_1e21_V_per_m2": 3.91, "asymmetry": 0.23}, "C9": {"Vzz_1e21_V_per_m2": 2.85, "asymmetry": 0.16}, "C10": {"Vzz_1e21_V_per_m2": 2.66, "asymmetry": 0.2}, "C11": {"Vzz_1e21_V_per_m2": 0.94, "asymmetry": 0.28}, "C12": {"Vzz_1e21_V_per_m2": 2.9, "asymmetry": 0.12}, "C13": {"Vzz_1e21_V_per_m2": 2.97, "asymmetry": 0.15}, "H1": {"Vzz_1e21_V_per_m2": 2.82, "asymmetry": 0.07, "isotope": "2H", "quadrupole_coupling_size_MHz": 0.195, "highest_NQR_line_MHz": 0.149}, "H2": {"Vzz_1e21_V_per_m2": 2.76, "asymmetry": 0.08, "isotope": "2H", "quadrupole_coupling_size_MHz": 0.191, "highest_NQR_line_MHz": 0.147}, "H3": {"Vzz_1e21_V_per_m2": 2.85, "asymmetry": 0.07, "isotope": "2H", "quadrupole_coupling_size_MHz": 0.197, "highest_NQR_line_MHz": 0.151}, "H4": {"Vzz_1e21_V_per_m2": 2.69, "asymmetry": 0.08, "isotope": "2H", "quadrupole_coupling_size_MHz": 0.186, "highest_NQR_line_MHz": 0.143}, "H5": {"Vzz_1e21_V_per_m2": 2.81, "asymmetry": 0.03, "isotope": "2H", "quadrupole_coupling_size_MHz": 0.194, "highest_NQR_line_MHz": 0.147}, "H6": {"Vzz_1e21_V_per_m2": 2.87, "asymmetry": 0.07, "isotope": "2H", "quadrupole_coupling_size_MHz": 0.198, "highest_NQR_line_MHz": 0.152}, "H7": {"Vzz_1e21_V_per_m2": 2.76, "asymmetry": 0.02, "isotope": "2H", "quadrupole_coupling_size_MHz": 0.19, "highest_NQR_line_MHz": 0.144}, "H8": {"Vzz_1e21_V_per_m2": 2.77, "asymmetry": 0.02, "isotope": "2H", "quadrupole_coupling_size_MHz": 0.191, "highest_NQR_line_MHz": 0.145}, "H9": {"Vzz_1e21_V_per_m2": 2.87, "asymmetry": 0.08, "isotope": "2H", "quadrupole_coupling_size_MHz": 0.198, "highest_NQR_line_MHz": 0.152}, "H10": {"Vzz_1e21_V_per_m2": 2.86, "asymmetry": 0.06, "isotope": "2H", "quadrupole_coupling_size_MHz": 0.198, "highest_NQR_line_MHz": 0.151}, "O": {"Vzz_1e21_V_per_m2": -13.8, "asymmetry": 0.14, "isotope": "17O", "quadrupole_coupling_size_MHz": 8.52, "highest_NQR_line_MHz": 2.55}, "N": {"Vzz_1e21_V_per_m2": -6.28, "asymmetry": 0.05, "Vzz_axis": "at 89° to its shortest bond (to C)", "isotope": "14N", "quadrupole_coupling_size_MHz": 3.1, "highest_NQR_line_MHz": 2.37}, "S1": {"Vzz_1e21_V_per_m2": -17.7, "asymmetry": 0.99, "isotope": "33S", "quadrupole_coupling_size_MHz": 29.6, "highest_NQR_line_MHz": 17.1}, "S2": {"Vzz_1e21_V_per_m2": -20.7, "asymmetry": 0.48, "isotope": "33S", "quadrupole_coupling_size_MHz": 34.7, "highest_NQR_line_MHz": 18.0}}}, "structure": {"cell": {"a": 7.295, "b": 7.726, "c": 10.556, "alpha": 70.79, "beta": 77.54, "gamma": 91.35}, "sites": [["C", "2i", 0.0047, 0.4726, 0.0679], ["C", "2i", 0.0622, 0.8827, 0.2409], ["C", "2i", 0.0764, 0.3507, 0.3015], ["C", "2i", 0.0791, 0.9814, 0.9561], ["C", "2i", 0.0893, 0.0305, 0.8123], ["C", "2i", 0.1417, 0.5072, 0.8209], ["C", "2i", 0.2143, 0.847, 0.1565], ["C", "2i", 0.2104, 0.563, 0.5682], ["C", "2i", 0.2283, 0.8955, 0.0116], ["C", "2i", 0.2469, -0.0076, 0.7273], ["C", "2i", 0.3732, 0.7138, 0.5003], ["C", "2i", 0.3839, 0.8615, 0.9225], ["C", "2i", 0.3924, 0.9089, 0.7825], ["H", "2i", 0.0521, 0.847, 0.3508], ["H", "2i", 0.1157, 0.5723, 0.5001], ["H", "2i", 0.2543, 0.0318, 0.6176], ["H", "2i", 0.2597, 0.4263, 0.5937], ["H", "2i", 0.3215, 0.8496, 0.4742], ["H", "2i", 0.3297, 0.7827, 0.1975], ["H", "2i", 0.4506, 0.698, 0.4046], ["H", "2i", 0.4709, 0.7063, 0.5664], ["H", "2i", 0.4985, 0.7974, 0.9643], ["H", "2i", 0.5143, 0.88, 0.7159], ["O", "2i", 0.1399, 0.2812, 0.4016], ["N", "2i", 0.0944, 0.5744, 0.6964], ["S", "2i", 0.1932, 0.3712, 0.1296], ["S", "2i", 0.3399, 0.4154, 0.8401]], "relaxed_in": "r²SCAN+rVV10", "starting_structure": "a measured one from the Crystallography Open Database"}, "ground_state": {"method": "r²SCAN+rVV10", "program": "dft", "energy_above_hull_meV_per_atom": 166, "magnetic_order": "none"}, "notes_on_the_results": {"notes": ["By Löwdin's projections, N's p orbital along the axis of Vzz holds 1.49 electrons, and the two across it 1.19 each on average. These counts move charge from anions to cations, so they compare only between sites with like neighbours, and to about 0.03 electron. In our tests such counts followed large changes of a gradient, but not always those of about 10%.", "Where the asymmetry is near 1, Vzz's sign and axis say little.", "The remaining notes are on the crystal's structure and ground state.", "Its volume ends 7% smaller than in the measured structure from which it began. The calculation leaves out thermal and zero-point expansion.", "In our tests on crystals of molecules, so narrow a gap in r²SCAN+rVV10 was typically 25 to 40% narrower than HSE06's, which may itself be too narrow."]}, "run_times": {"this_property": ["r²SCAN+rVV10 single point with electric field gradients (54 atoms, 84 k-points): 23 s on 16 vCPUs (AMD EPYC).", "r²SCAN+rVV10 single point (54 atoms, 84 k-points): 41 s on 16 vCPUs (AMD EPYC).", "Together these used 17 vCPU-minutes."]}}